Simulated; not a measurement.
{"step": "HF* + O* → OH* + F*", "face": "Mo(110)", "about": "Part of a network of reactions for the thermal atomic layer deposition of Mo on itself. The slab was cut from the crystal at rev-vdW-DF2's lattice (a = 3.149 Å), and is 6.7 Å thick, with its lowest 50% of atoms held. In rev-vdW-DF2's tests of this slab with Cl, CO and an adatom, a finer k-mesh than the energies' moved an energy of adsorption by up to 0.03 eV (1.5%), a wider cell (where the site was the same) by 0.02 eV (0.8%), and more held layers by 0.02 eV (0.9%), where the percentages are of those energies' mean size. ", "method": "Plane-wave PAW DFT in our DFT code. rev-vdW-DF2 made the structures and vibrations, from starts that learned potentials proposed, and r²SCAN+rVV10, optB88-vdW and RPBE are single points on those structures. optB88-vdW is close kin to rev-vdW-DF2, so their agreement shows little, and RPBE has no dispersion, so it binds large fragments too weakly. A star marks what is adsorbed. Each fragment is alone in its cell on a clean face, where a film that grows is crowded and rough. Energies are electronic, with no zero-point energy unless they say so. The slab is Mo64, with its lowest 32 atoms held, in a cell of 1.12 nm² by 22.5 Å, with a dipole correction. Its k-mesh is 2×2 shifted for structures and 3×3 for energies, which are extrapolated from a Gaussian smearing of 0.2 eV. Each energy had a search for lower electronic states. rev-vdW-DF2's also tested for a magnet, and the other methods have spin only where it found one. Wavenumbers are with the slab held still, so by the reduced mass the stretch of a bond to one of its atoms is too low, by up to about half where that atom is much the lighter. Reactants and products are each at their lowest found, and apart, from runs that aren't among those timed here. Atoms count as bonded within 1.22 times the sum of their covalent radii plus 0.1 Å, and hollows of different stacking aren't told apart.", "search": "The learned potential PET-MAD began 18 scans and 40 guesses with the bonds half made, and refined the lowest, which it also tried at 24 other places. Another learned potential climbed from 32 copies of the lowest tops. DFT tried 2 of the lowest paths, and a lower one may exist. Moves between sites and conformers are taken to be faster than the step. One calculator jumped between all these structures, which is the likely cause of any warning on its trajectory's energy.", "known_errors": ["Against 15 barriers of small molecules on Ru, Rh, Ir and NiAl, derived from measurements (three are those of functionals that match molecular beams, one of them RPBE), the mean absolute error was 0.41 eV (46% of the mean size) in rev-vdW-DF2, 0.50 (55%) in r²SCAN+rVV10, 0.35 (39%) in optB88-vdW and 0.16 (18%) in RPBE. On average rev-vdW-DF2 put the 7 from the gas 0.56 eV (77%) too low, the 5 splittings on the surface 0.29 eV (31%) too low and the 3 recombinations 0.28 eV (22%) too high. In rev-vdW-DF2, 29 differences between them of over 0.2 eV (0.87 on average) were 58% off, and 86% had the right sign. So rev-vdW-DF2 missed our pass mark (0.2 eV and 25%, with differences under 50% off and 85% right in sign). RPBE met it. Trends between faces are barely tested. No measured case had a halogen, a precursor or a large ligand, or was on Mo or a silicide.", "A random 162 steps were searched again on PET-MAD alone, about three times as hard and from another seed. In rev-vdW-DF2 its top was over 0.1 eV lower (about 14% of a typical barrier) in 24, and that much higher in 11. Only 10 of the lower ones were converged saddles that lead to the products, and those were at most 0.5 eV lower.", "As a test of the program alone, VASP made r²SCAN+rVV10 single points on the same structures for 1099 steps of smaller fragments without spin. Its barriers differed from our DFT code's by a mean 0.004 eV (0.6% of their mean size), and by at most 0.03."], "outcome": "The top is a saddle that was converged on DFT's forces, with a negative curvature along its mode. DFT relaxations from its two sides gave the structures before and after it. Those could stop at 0.05 eV/Å, so either may be a shelf and no true minimum.", "top_above_the_reactants_eV": {"rev-vdW-DF2": -0.02, "r²SCAN+rVV10": -0.05, "optB88-vdW": -0.03, "RPBE": 0.08, "range": "0.13 eV, of values near zero (0.03 eV without RPBE)"}, "reaction_energy_eV": {"rev-vdW-DF2": -0.56, "r²SCAN+rVV10": -0.71, "optB88-vdW": -0.62, "RPBE": -0.35, "range": "0.36 eV, 64% of their mean size (0.15 eV without RPBE)", "signs": "agree"}, "rates": {"about": "By transition-state theory, at kT/h over the highest in free energy of the top and the two sides, with no tunnelling, diffusion or count of equivalent paths. Where two fragments meet, a constant is per site, and is to be multiplied by both coverages. The adsorbate's atoms vibrate harmonically on a rigid slab, with imaginary modes and those under 50 cm⁻¹ raised to that, which understates the entropy of what is loosely bound.", "°C": [200, 300, 400], "forward": {"rev-vdW-DF2_zero_point_change_to_the_top_eV": -0.03, "rev-vdW-DF2_prefactor_over_the_top_at_300_°C_per_s": "5.5e+11", "log10_rate_constant_per_s": {"rev-vdW-DF2": [12.4, 12.2, 12.1], "r²SCAN+rVV10": [12.6, 12.4, 12.3], "optB88-vdW": [12.5, 12.3, 12.2], "RPBE": [11.2, 11.3, 11.3], "range": [1.4, 1.1, 1.0], "range_without_RPBE": [0.2, 0.2, 0.2]}}, "backward": {"rev-vdW-DF2_zero_point_change_to_the_top_eV": -0.1, "rev-vdW-DF2_prefactor_over_the_top_at_300_°C_per_s": "7.0e+12", "log10_rate_constant_per_s": {"rev-vdW-DF2": [8.2, 9.0, 9.6], "r²SCAN+rVV10": [6.9, 7.9, 8.7], "optB88-vdW": [7.7, 8.6, 9.2], "RPBE": [9.2, 9.9, 10.3], "range": [2.3, 2.0, 1.6], "range_without_RPBE": [1.3, 1.1, 0.9]}}}, "in_rev-vdW-DF2": {"apart": {"HF*": "F to 1 Mo", "O*": "O to 3 Mo", "F*": "F to 3 Mo", "OH*": "O to 3 Mo"}, "along_the_path": {"before": {"eV_against_the_top_on_the_structures_mesh": -0.04, "parting_F1–H2_Å": 0.99, "forming_H2–O3_Å": 1.54, "bonded": "F to 1 Mo; O to 3 Mo"}, "top": {"eV_against_the_top_on_the_structures_mesh": 0.0, "parting_F1–H2_Å": 1.14, "forming_H2–O3_Å": 1.24, "bonded": "F to 1 Mo; O to 3 Mo"}, "after": {"eV_against_the_top_on_the_structures_mesh": -0.62, "parting_F1–H2_Å": 2.92, "forming_H2–O3_Å": 0.97, "bonded": "F to 3 Mo; O to 3 Mo"}}, "at_the_top": {"bonds_to_the_slab_Å": {"F1–Mo(s)": [2.23], "O3–Mo(s)": [2.06, 2.07, 2.25]}, "own_bonds_Å": {"F1–H2": 1.14, "H2–O3": 1.24}, "bader_charge_e": -1.23, "bader_charges_e": {"F1": -0.72, "H2": 0.66, "O3": -1.17}, "work_function_eV": {"clean": 4.84, "with_it": 4.94}, "d_band_centre_of_the_bonded_atoms_when_clean_eV": -0.21, "largest_move_of_a_slab_atom_Å": 0.15, "wavenumbers_cm-1": "466i 63 175 333 376 466 762 1100 1532", "structure_Å": "F1 0.00 0.00 2.36; H2 0.19 1.10 2.16; O3 0.31 2.01 1.32; Mo(s) -0.10 0.14 0.14; Mo(s) 1.77 2.74 0.07; Mo(s) -1.08 2.84 0.03"}}, "notes": ["In r²SCAN+rVV10, optB88-vdW the top lies below the reactants or the products, so the barrier is only the rise to the higher of those."], "run_times": ["a search for a fragment's poses with the learned potential PET-MAD (66 atoms): 83 s on 16 vCPUs (AMD EPYC).", "a search for a step's saddles with the learned potential PET-MAD (67 atoms): 529 s on 16 vCPUs (AMD EPYC).", "rev-vdW-DF2 search for a saddle and its ends in our DFT code, with the learned potential PET-MAD choosing the steps (67 atoms): 974 s on 16 vCPUs (AMD EPYC).", "rev-vdW-DF2 relaxation of a slab in our DFT code (64 atoms): 29 s on 16 vCPUs (AMD EPYC).", "rev-vdW-DF2 single point on a slab in our DFT code, with a search for lower electronic states, 3 runs (64 to 67 atoms): 19 to 346 s each on 16 vCPUs (AMD EPYC).", "r²SCAN+rVV10 single point on a slab in our DFT code, with a search for lower electronic states, 2 runs (64 to 67 atoms): 123 to 161 s each on 16 vCPUs (AMD EPYC).", "optB88-vdW single point on a slab in our DFT code, with a search for lower electronic states, 2 runs (64 to 67 atoms): 37 to 51 s each on 16 vCPUs (AMD EPYC).", "RPBE single point on a slab in our DFT code, with a search for lower electronic states, 2 runs (64 to 67 atoms): 32 to 53 s each on 16 vCPUs (AMD EPYC).", "searches for saddles and their ends with a learned potential, and not DFT (67 atoms): 21 s on one shared H100.", "rev-vdW-DF2 force constants of an adsorbate by finite differences in our DFT code (67 atoms): 341 s on 16 vCPUs (AMD EPYC)."]}